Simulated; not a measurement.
{"formula": "SrAg2GeSe2S2", "space_group": "C2", "property": "orbital make-up of the electronic states", "method": {"name": "r²SCAN, with Löwdin's projections of the states", "program": "our DFT code", "known_error": "In our tests on 61 crystals, our DFT code and VASP agreed within 0.05 eV on a centre and 1 point on a share nine times in ten, but another choice of orbitals often changes a share by 10 to 60% of itself, and typically moves a centre by 0.1 eV, or by 0.3 for an early metal's d and 0.7 for a metal's p."}, "notes": ["Our DFT code projects the states on free atoms' orbitals, made orthogonal by Löwdin's method, and our own script averages over energy, so counts and shares are approximate.", "A shell's centre is the mean energy of the middle 80% of its filled states, over all its element's atoms, and its marks are the means around their 10% and 90% points. Its count includes its share of the bonds, so a formally empty shell has one too.", "The shares of the highest filled and the lowest empty state are means over any states that are degenerate with them. Those within 0.3 eV can differ, since a flatter band nearby can outweigh that state.", "The rest of the states lies in shells that aren't named, such as most elements' outer s, or in no orbital, as between the atoms. At the lowest empty state it is so large that the named shells are a poor description. Most metals' empty p shells aren't projected on, so their neighbours' counts and shares take in part of that weight.", "The empty d shell of Sr is projected on for the shares, and not for the counts.", "The d shell of Sr is wide enough to take in part of the neighbours' states, so its weight in the filled states can be too high.", "These states are calculated without spin–orbit coupling, which would split Se 4p.", "The remaining notes are on the crystal's structure and ground state.", "r²SCAN puts Cu's and Ag's filled d levels too high, so such a compound's gap is typically 0.6 to 1.1 eV too narrow, and can close."], "values": {"filled_shells": {"Ag 4d": {"electrons_per_atom": 9.8, "centre_eV": -4.39, "lower_mark_eV": -5.5, "upper_mark_eV": -2.8}, "Ge 4s": {"electrons_per_atom": 1.2, "centre_eV": -11.15, "lower_mark_eV": -15.3, "upper_mark_eV": -7.9}, "Ge 4p": {"electrons_per_atom": 2.2, "centre_eV": null, "lower_mark_eV": null, "upper_mark_eV": -3.5}, "Se 4p": {"electrons_per_atom": 4.8, "centre_eV": -3.63, "lower_mark_eV": -6.2, "upper_mark_eV": -1.7}, "S 3p": {"electrons_per_atom": 4.9, "centre_eV": -3.88, "lower_mark_eV": -6.4, "upper_mark_eV": -1.9}}, "shares_within_0.3_eV_of_the_valence_band_top_percent": {"S 3p": 37, "Se 4p": 32, "Ag 4d": 26, "Ge 4p": 1, "the rest": 4}, "shares_within_0.3_eV_of_the_conduction_band_bottom_percent": {"Ge 4s": 22, "Se 4p": 16, "Sr 4d": 14, "S 3p": 14, "Ag 4d": 4, "Ge 4p": 1, "the rest": 30}, "shares_of_the_highest_filled_state_percent": {"S 3p": 38, "Se 4p": 33, "Ag 4d": 27, "the rest": 2}, "shares_of_the_lowest_empty_state_percent": {"Se 4p": 9, "Ge 4s": 9, "S 3p": 7, "Ag 4d": 5, "Sr 4d": 2, "the rest": 68}}, "structure": {"cell": {"a": 9.844, "b": 7.836, "c": 6.949, "beta": 133.79}, "sites": [["Ag", "2a", 0, 0, 0], ["Ag", "2a", 0, 0.3831, 0], ["Sr", "2b", 0, 0.6767, 0.5], ["Ge", "2b", 0, 0.1652, 0.5], ["Se", "4c", 0.1954, 0.3387, 0.885], ["S", "4c", 0.1822, 0.0056, 0.4912]], "relaxed_in": "r²SCAN", "starting_structure": "a calculated one from the Open Quantum Materials Database"}, "ground_state": {"method": "r²SCAN", "program": "our DFT code", "energy_above_hull_meV_per_atom": 8, "magnetic_order": "none"}, "notes_on_the_results": {"notes": ["Part of Ge 4p lies far down, among the s bands, which pull its lower mark down to −13.9 eV, and can pull its centre too, which comes out at −7.41 eV, so neither is given as a value.", "Energies are from the valence-band top, and states are counted down to −12 eV, or −17 for Ge 4s, Ge 4p, Se 4p and S 3p. A shell may have gaps between its marks, so its centre is a mean and needn't be a level. Weight in a distant band can pull a mark far out, and the centre too."]}, "run_times": {"this_property": ["Our DFT code, r²SCAN single point with density of states, 2 runs (8 atoms, 6×6×6 k-mesh, 11×11×11 k-mesh for the density of states): 43 s each on 16 vCPUs (AMD EPYC).", "Of these, the runs added for the analysis of the shells (methods run: r²SCAN) used 11 vCPU-minutes.", "Of these, the runs added for the analysis of the band edges (methods run: r²SCAN) used 11 vCPU-minutes.", "A calculation may also rest on runs that weren't added for it."]}}